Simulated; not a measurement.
{"formula": "BaSr4Al5Sn", "space_group": "P-6m2", "property": "electric field gradients and quadrupole couplings", "method": {"name": "r²SCAN", "program": "dft", "known_error": "In our tests on 74 crystals, 83 quadrupole couplings of various elements lay typically 10% from the measured ones, and within 25% four times in five, though small ones can be far off."}, "notes": ["The gradients are for atoms at rest. Vzz is the tensor's principal value of largest size. A coupling is the size of eQVzz/h, for the isotope's tabulated quadrupole moment Q (Stone, IAEA, INDC(NDS)-0833, 2021). A site's number counts its element's sites in the structure's order.", "Spin–orbit coupling is left out, which can move the gradients at and beside Sn. In our tests it moved some heavy elements' by next to nothing, and Bi's in Bi₂Se₃ by over half."], "caution": "Some of these results are doubtful; see the notes after them.", "structure": {"cell": {"a": 5.873, "c": 10.981}, "sites": [["Ba", "1a", 0, 0, 0], ["Sr", "2h", "1/3", "2/3", 0.328], ["Sr", "2i", "2/3", "1/3", 0.1964], ["Al", "2g", 0, 0, 0.3129], ["Al", "3k", 0.8265, 0.1735, 0.5], ["Sn", "1c", "1/3", "2/3", 0]], "relaxed_in": "r²SCAN", "starting_structure": "a calculated one from the Open Quantum Materials Database"}, "values": {"sites": {"Ba": {"Vzz_1e21_V_per_m2": -4.11, "asymmetry": 0.0, "isotope": "137Ba", "quadrupole_coupling_size_MHz": 23.5, "highest_NQR_line_MHz": 11.7}, "Sr1": {"Vzz_1e21_V_per_m2": 0.41, "asymmetry": 0.0, "isotope": "87Sr", "quadrupole_coupling_size_MHz": 3.01, "highest_NQR_line_MHz": 0.502}, "Sr2": {"Vzz_1e21_V_per_m2": -0.84, "asymmetry": 0.0, "isotope": "87Sr", "quadrupole_coupling_size_MHz": 6.2, "highest_NQR_line_MHz": 1.03}, "Al1": {"Vzz_1e21_V_per_m2": -1.06, "asymmetry": 0.0, "Vzz_axis": "along c", "isotope": "27Al", "quadrupole_coupling_size_MHz": 3.74, "highest_NQR_line_MHz": 1.12}, "Al2": {"Vzz_1e21_V_per_m2": -0.81, "asymmetry": 0.63, "Vzz_axis": "along c", "isotope": "27Al", "quadrupole_coupling_size_MHz": 2.87, "highest_NQR_line_MHz": 0.808}, "Sn": {"Vzz_1e21_V_per_m2": 5.54, "asymmetry": 0.0}}}, "ground_state": {"method": "r²SCAN", "program": "dft", "energy_above_hull_meV_per_atom": 30, "magnetic_order": "none"}, "notes_on_the_results": {"notes": ["At Al1, a coarser mesh of k-points changes the gradient by 6%.", "At Al2, a coarser mesh of k-points changes the gradient by 6%.", "By Löwdin's projections, Al1's p orbital along the axis of Vzz holds 0.79 electrons, and the two across it 0.76 each on average; Al2's p orbital along the axis of Vzz holds 0.78 electrons, and the two across it 0.72 each on average. These counts move charge from anions to cations, so they compare only between sites with like neighbours, and to about 0.03 electron. In our tests an imbalance of under 0.2 electron followed the gradient poorly.", "At Ba, Sr1, Sr2 and Sn, a coarser mesh of k-points may change the gradient by up to a quarter, or by 0.04 × 10²¹ V/m² where it is small."]}, "run_times": {"this_property": ["r²SCAN single point with electric field gradients (11 atoms, 726 k-points): 13 s on 16 vCPUs (AMD EPYC).", "r²SCAN single point with electric field gradients (11 atoms, 405 k-points): 23 s on 4 vCPUs (AMD EPYC).", "r²SCAN single point (11 atoms, 405 k-points): 29 s on 4 vCPUs (AMD EPYC).", "Together these used 6.9 vCPU-minutes."]}}